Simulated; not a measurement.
{"formula": "C13H10F3N3O2", "space_group": "P-1", "property": "refractive index and optical absorption", "method": {"name": "r²SCAN+rVV10 by independent particles, moved to HSE06's gap, without excitons, local fields, phonons or spin–orbit coupling", "program": "dft", "known_error": "In our tests on three crystals of molecules or rare-gas atoms the refractive index was 6 to 9% too high, partly because their relaxed cells are denser than the measured ones."}, "notes": ["Local fields, which are strong in a molecule or a molecular ion, would lower the index most along its bonds, and can halve the birefringence, though they hardly changed a carbonate's.", "The onsets rest on HSE06's gap, which is too narrow in such crystals, and leave out excitons, which lower a real edge and so take back much of that error, or reverse it. In our two tests, that gap lay 0.3 and 0.4 eV above the measured edge of absorption.", "Coordinates of k are in the reciprocal axes of the conventional cell.", "The remaining notes are on the crystal's structure and ground state.", "In a crystal of molecules, the gap in r²SCAN+rVV10 was typically 35 to 45% narrower than by G₀W₀ in our tests."], "values": {"refractive_index_at_long_wavelengths": 1.83, "electronic_permittivity": 3.41, "refractive_index_at_589_nm": 1.92, "refractive_index_at_589_nm_by_polarisation": {"at 50° from a": 1.49, "at 26° from b": 1.91, "at 41° from a": 2.37}, "birefringence_at_long_wavelengths": 0.68, "birefringence_at_589_nm": 0.88, "abbe_number": 9.3, "onset_of_direct_absorption_at_1_per_μm_eV": 3.29, "onset_above_band_gap_eV": 0.04, "onset_of_direct_absorption_at_10_per_μm_eV": 3.31, "direct_absorption_at_589_nm_per_μm": 0, "efficiency_of_an_ideal_solar_cell_0.5_μm_thick_by_direct_absorption_percent": 2.3}, "structure": {"cell": {"a": 4.948, "b": 6.144, "c": 20.158, "alpha": 84.24, "beta": 84.18, "gamma": 77.35}, "sites": [["C", "2i", 0.0237, 0.1575, 0.0708], ["C", "2i", 0.0845, 0.4476, 0.1352], ["C", "2i", 0.0907, 0.2593, 0.5903], ["C", "2i", 0.1151, 0.3202, 0.3694], ["C", "2i", 0.1191, 0.5504, 0.6592], ["C", "2i", 0.1384, 0.4142, 0.8956], ["C", "2i", 0.1457, 0.6075, 0.4361], ["C", "2i", 0.1675, 0.2277, 0.1175], ["C", "2i", 0.2216, 0.3354, 0.6373], ["C", "2i", 0.2217, 0.5454, 0.1839], ["C", "2i", 0.25, 0.3938, 0.4168], ["C", "2i", 0.2517, 0.6375, 0.7086], ["C", "2i", 0.2708, 0.501, 0.9409], ["H", "2i", 0.0888, -0.0118, 0.0553], ["H", "2i", 0.2085, 0.2414, 0.8842], ["H", "2i", 0.1827, 0.8135, 0.7181], ["H", "2i", 0.1898, 0.1207, 0.7895], ["H", "2i", 0.34, 0.1103, 0.1385], ["H", "2i", 0.4046, 0.2293, 0.6573], ["H", "2i", 0.4325, 0.2889, 0.4372], ["H", "2i", 0.4461, 0.3953, 0.9649], ["H", "2i", 0.4835, 0.2342, 0.2119], ["H", "2i", 0.51, 0.8378, 0.229], ["O", "2i", 0.1557, 0.7467, 0.1933], ["O", "2i", 0.3832, 0.0453, 0.7791], ["N", "2i", 0.1932, 0.7119, 0.958], ["N", "2i", 0.4239, 0.4046, 0.2173], ["N", "2i", 0.4505, 0.5061, 0.7387], ["F", "2i", 0.1901, 0.0561, 0.568], ["F", "2i", 0.2221, 0.1151, 0.3486], ["F", "2i", 0.2695, 0.6903, 0.4807]], "relaxed_in": "r²SCAN+rVV10", "starting_structure": "a measured one from the Crystallography Open Database"}, "ground_state": {"method": "r²SCAN+rVV10", "program": "dft", "energy_above_hull_meV_per_atom": 330, "magnetic_order": "none"}, "notes_on_the_results": {"notes": ["Every transition is moved up by 0.76 eV, which makes the least direct gap 3.29 eV, as in HSE06. The band gap in HSE06 is 3.26 eV, and without phonons nothing is absorbed between the two.", "The transition across r²SCAN+rVV10's least direct gap, at the zone-boundary point k = (0.5, 0, 0.5), is allowed: its Kane energy 2|p|²/m is 2.02 eV, as a mean over polarisations.", "Some polarisation reaches 1 per μm at 3.29 eV, and each has done so by 3.93 eV. But they don't all reach it at once until 4.28 eV.", "Up to 10 eV, the mean ε₂, smoothed by 0.1 eV, has 5 peaks, of which the lowest in energy and the most prominent are 6.2 at 3.6 eV, 3.2 at 5.3 eV, 2.9 at 6.2 eV and 2.3 at 7.2 eV.", "The mean indices, the absorption, its onsets and the efficiency are from n and k averaged over the three principal polarisations, whose permittivities are the eigenvalues of the complex tensor. The electronic permittivity is the mean of those eigenvalues in the static limit, and so needn't be the mean index squared.", "The remaining notes are on the crystal's structure and ground state.", "Its volume ends 9% smaller than in the measured structure from which it began. The calculation leaves out thermal and zero-point expansion."]}, "run_times": {"this_property": ["HSE06 single point with band energies (62 atoms, 20 k-points, bands at 7 k-points): 61 s on 32 vCPUs (Intel Xeon).", "r²SCAN+rVV10 single point with independent-particle optics (62 atoms, 32 k-points, 16-point k-mesh for the optics, 256 bands, k·p interpolation between the k-points): 73 s on 16 vCPUs (Intel Xeon).", "r²SCAN+rVV10 single point with independent-particle optics (62 atoms, 32 k-points, 1 k-point for the optics, 86 empty bands): 46 s on 16 vCPUs (Intel Xeon).", "Together these used 64 vCPU-minutes."]}}